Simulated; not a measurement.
{"formula": "LaCeGeCl2", "space_group": "P3m1", "property": "altermagnetism and spin splitting", "method": {"name": "r²SCAN+rVV10", "program": "dft", "known_error": "Its classing of a given order agreed with a second analysis for all 137 antiferromagnets in our tests, so it is as sure as the calculated order and structure."}, "notes": ["These values belong to the calculated collinear order, which may well not be the real one, and another order would have others.", "The remaining notes are on the crystal's structure and ground state.", "r²SCAN leaves the 4f electron of trivalent Ce at the Fermi level, which can make an insulator a metal. A partly filled 4f shell has several states in r²SCAN, and a calculation can end in one that is up to 0.1 eV per atom above the lowest.", "Beside the open 4f shell of trivalent Ce, Eu or Yb, the gap in r²SCAN+rVV10 usually opens at the 4f levels, and was 4 to 8 times too narrow in our tests on five oxides.", "r²SCAN+rVV10 can choose the wrong magnetic order, or give one to a crystal that really has none."], "caution": "The crystal's structure or ground state is in some doubt; see the notes after the results.", "structure": {"cell": {"a": 4.413, "c": 8.53}, "sites": [["La", "1a", 0, 0, 0], ["Ce", "1b", "1/3", "2/3", 0.3966], ["Ge", "1c", "2/3", "1/3", 0.1998], ["Cl", "1a", 0, 0, 0.5624], ["Cl", "1b", "1/3", "2/3", 0.8266]], "relaxed_in": "r²SCAN+rVV10", "starting_structure": "a calculated one from the Open Quantum Materials Database"}, "values": {"is_altermagnet": false, "largest_spin_moment_within_a_sphere_μB": 1.03}, "ground_state": {"method": "r²SCAN+rVV10", "program": "dft", "energy_above_hull_meV_per_atom": 0, "magnetic_order": "antiferromagnetic"}, "notes_on_the_results": {"notes": ["In the calculated order, spins are opposed in 2/3 of the Ce–Ce pairs at 4.41 Å. The real crystal's pattern can be another.", "It isn't an altermagnet, since a translation takes one spin's atoms to the other's, which makes the two spins' bands the same at every k-point. None of the orders that were searched is one.", "The remaining notes are on the crystal's structure and ground state.", "The crystal's relaxation moved far from the starting structure."]}}